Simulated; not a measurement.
{"formula": "Tl6I5Br", "space_group": "C2/m", "property": "electric field gradients and quadrupole couplings", "method": {"name": "r²SCAN+rVV10", "program": "dft", "known_error": "In our tests on 74 crystals, 83 quadrupole couplings of various elements lay typically 10% from the measured ones, and within 25% four times in five, though small ones can be far off."}, "notes": ["The gradients are for atoms at rest. Vzz is the tensor's principal value of largest size. A coupling is the size of eQVzz/h, for the isotope's tabulated quadrupole moment Q (Stone, IAEA, INDC(NDS)-0833, 2021). A site's number counts its element's sites in the structure's order.", "Spin–orbit coupling is left out, which can move the gradients at and beside Tl and I. In our tests it moved some heavy elements' by next to nothing, and Bi's in Bi₂Se₃ by over half.", "We haven't compared a gradient at Tl1 and Tl2 with measurement, so the known error doesn't cover it.", "The remaining notes are on the crystal's structure and ground state.", "Without spin–orbit coupling, the gap in r²SCAN+rVV10 of a halide of Tl or Pb is typically about 10% too narrow.", "With spin–orbit coupling a gap in r²SCAN+rVV10 is usually too narrow, so it needn't be nearer the real one than the gap without."], "caution": "Some of these results are doubtful; see the notes after them.", "values": {"sites": {"Tl1": {"Vzz_1e21_V_per_m2": 3.74, "asymmetry": 0.2}, "Tl2": {"Vzz_1e21_V_per_m2": 2.22, "asymmetry": 0.66}, "I1": {"Vzz_1e21_V_per_m2": 2.47, "asymmetry": 0.53, "isotope": "127I", "quadrupole_coupling_size_MHz": 41.0, "highest_NQR_line_MHz": 11.7}, "I2": {"Vzz_1e21_V_per_m2": -1.82, "asymmetry": 0.41, "isotope": "127I", "quadrupole_coupling_size_MHz": 30.2, "highest_NQR_line_MHz": 8.78}, "I3": {"Vzz_1e21_V_per_m2": -1.79, "asymmetry": 0.05, "isotope": "127I", "quadrupole_coupling_size_MHz": 29.8, "highest_NQR_line_MHz": 8.93}, "Br": {"Vzz_1e21_V_per_m2": -0.56, "asymmetry": 0.94, "Vzz_axis": "at 54° to its shortest bond (to Tl)", "isotope": "79Br", "quadrupole_coupling_size_MHz": 4.17, "highest_NQR_line_MHz": 2.37}}}, "structure": {"cell": {"a": 8.412, "b": 14.686, "c": 8.444, "beta": 109.77}, "sites": [["Tl", "4i", 0.2644, 0, 0.7504], ["Tl", "8j", 0.2394, 0.3392, 0.7405], ["I", "2a", 0, 0, 0], ["I", "4g", 0, 0.3244, 0], ["I", "4h", 0, 0.1625, 0.5], ["Br", "2d", 0, 0.5, 0.5]], "relaxed_in": "r²SCAN+rVV10", "starting_structure": "a calculated one from the Alexandria database"}, "ground_state": {"method": "r²SCAN+rVV10", "program": "dft", "energy_above_hull_meV_per_atom": 25, "magnetic_order": "none"}, "notes_on_the_results": {"notes": ["By Löwdin's projections, Br's p orbital along the axis of Vzz holds 1.79 electrons, and the two across it 1.79 each on average. These counts move charge from anions to cations, so they compare only between sites with like neighbours, and to about 0.03 electron. In our tests an imbalance of under 0.2 electron followed the gradient poorly.", "Where the asymmetry is near 1, Vzz's sign and axis say little."]}, "run_times": {"this_property": ["r²SCAN+rVV10 single point with electric field gradients (12 atoms, 100 k-points): 25 s on 16 vCPUs (Intel Xeon).", "r²SCAN+rVV10 single point (12 atoms, 100 k-points): 24 s on 16 vCPUs (Intel Xeon).", "Together these used 13 vCPU-minutes."]}}